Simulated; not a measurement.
{"formula": "Pb2(SO4)F2", "space_group": "C2/c", "property": "point defect", "of": {"defect": "O on F's site"}, "method": {"name": "r²SCAN supercell at one k-point, searched from several starting structures in PBEsol, corrected for its size, and set against HSE06's band edges", "program": "VASP 6.6.1, with our DFT code for the band edges and the permittivity, and pydefect 0.10.1 for the correction", "known_error": "This sort of defect wasn't checked systematically, but donors' levels deeper than 0.1 eV were 0.4 eV from measured ones on average, and anion vacancies' 0.6 eV, and localised holes were up to 0.8 eV too deep; formation energies were 0.5 eV off for Schottky and Frenkel pairs, nearly all in halides, and a like calculation of neutral oxygen vacancies was 0.8 eV off."}, "notes": ["Charges from +1 to −1 were calculated, in a supercell of 54 atoms whose images lie 9.6 Å apart. There, at one mean-value k-point, away from Γ, VASP relaxed ten defect structures with PBEsol, and then, with r²SCAN, the best at each charge that the defect held. A relaxation stops, often at its first step in the second functional, once it is predicted to gain under 4 meV more in the first or 8 meV in the second, and that gain is counted. One that runs out of steps may have up to 50 meV left. The size correction (after Kumagai and Oba) uses a static permittivity of 20 to 40 by axis.", "The remaining notes are on the crystal's structure and ground state.", "The gap in r²SCAN is typically 20 to 30% too narrow, by our tests.", "With spin–orbit coupling a gap in r²SCAN is usually too narrow, so it needn't be nearer the real one than the gap without."], "caution": "Some of these results are doubtful; see the notes after them.", "values": {"host_band_gap_eV": 5.05, "stable_charges": [1, 0, -1], "transition_levels": [{"charges": "+1/0", "above_valence_band_eV": null, "below_conduction_band_eV": null}, {"charges": "0/-1", "above_valence_band_eV": 0.96, "below_conduction_band_eV": 4.1, "kind": "hole localised at the defect"}], "formation_energy_with_fermi_level_at_valence_band_top_eV": {"+1": 0.87, "0": 1.39, "-1": 2.35}, "formation_energy_with_fermi_level_in_mid_gap_eV": -0.18, "growth_for_these_energies": {"favours_the_defect": "most", "chemical_potentials_from_elements_at_0_K_eV": {"O": -1.1, "F": -3.07}, "in_equilibrium_with": ["O₂ gas at 1000 K and 1 bar", "solid Pb₂O(SO₄) from the Materials Project"]}, "opposite_growth": {"chemical_potentials_from_elements_at_0_K_eV": {"O": -1.68, "F": -2.41}, "in_equilibrium_with": ["elemental S", "solid PbF₂ from the Materials Project", "solid SO₂F₂ from the Materials Project"], "adds_to_formation_energy_eV": 1.24}, "unpaired_electrons": {"+1": 0, "0": 1, "-1": 0}, "capture_of_a_carrier": {"charge_before": 0, "captures": "electron", "zero_phonon_line_eV": 4.1, "relaxation_energy_eV": 1.2, "mean_phonon_energy_meV": 51, "huang_rhys_factor": 23.4, "classical_barrier_to_nonradiative_capture_eV": 1.75, "emission_peak_if_radiative_eV": 2.9, "emission_width_at_300_K_eV": 0.67}}, "structure": {"cell": {"a": 14.317, "b": 4.434, "c": 8.643, "beta": 107.91}, "sites": [["Pb", "8f", 0.155, -0.0118, 0.0765], ["S", "4e", 0, 0.5463, 0.25], ["O", "8f", -0.0054, 0.2562, 0.6077], ["O", "8f", 0.0899, 0.3609, 0.2874], ["F", "8f", 0.2471, 0.4677, 0.1209]], "relaxed_in": "r²SCAN", "starting_structure": "a measured one from the Crystallography Open Database"}, "ground_state": {"method": "r²SCAN", "program": "our DFT code", "energy_above_hull_meV_per_atom": 0, "magnetic_order": "none"}, "notes_on_the_results": {"notes": ["Aligned by the mean electrostatic potential, HSE06's valence-band top lies 0.54 eV below r²SCAN's, and its conduction-band bottom 0.25 eV above r²SCAN's, whose gap is 4.26 eV with the supercell's settings. These values leave out spin–orbit coupling, which narrows the ground state's gap by 0.52 eV. Unless it is said below, a deep level stays put while those edges move, so its depth changes by that edge's shift.", "The level (+1/0) isn't settled, since if the localised hole comes out too deep, it comes out too near the valence band. The crossing (+1/−1) doesn't depend on that, and lies 0.74 eV above the valence-band top. At the level (0/−1) the hole is localised on and around one O (one with 4 Pb neighbours). Its energy is taken from the orbital that it empties, in the distorted cell with that orbital filled, since r²SCAN would spread it out, and moves with the valence-band top from r²SCAN to HSE06.", "At a charge of −1, it has 4 Pb at 2.30 to 2.44 Å, 1 O at 2.80 Å and 1 F at 2.93 Å, where F had 4 Pb at 2.47 to 2.63 Å, 1 O at 2.82 Å and 1 F at 2.87 Å. At a charge of +1, it has 4 Pb at 2.05 to 2.56 Å, 1 O at 2.82 Å and 1 F at 3.05 Å, where F had 4 Pb at 2.47 to 2.63 Å, 1 O at 2.82 Å and 1 F at 2.87 Å, and lies 0.3 Å off the site. At a charge of 0 the defect has the localised hole. 32% of its orbital is on one O, with 31% on one Pb and 8% on another O, up to 4.5 Å away. The first O's 4 bonds to Pb, of 2.30 to 2.44 Å, change by between −0.17 and +0.14 Å. Farther out, two O at 4.80 to 6.00 Å move most, by 0.25 to 0.29 Å.", "At a charge of 0 the defect can capture an electron from the conduction-band bottom, which frees 4.10 eV. The atoms then move, by 4.3 amu^½ Å in mass-weighted distance, and give 1.20 eV to phonons, so the emission peaks at 2.90 eV. Of that relaxation, 0.49 eV is the correction for the cell's size, mostly for the ions' polarisation beyond it. The motion and its forces are only those within the cell. By the forces that set off that motion, the phonons' mean energy is 51 meV, and so the Huang–Rhys factor is 23. That makes the band 0.58 eV wide at half its height in the cold, and 0.67 eV at 300 K. The two states' parabolas cross 1.8 eV up, which is the classical barrier to capture without light. Any error in HSE06's gap passes into these energies. Stiff modes rule the phonons' mean energy, so the Huang–Rhys factor is a lower bound. The electron is taken from its band's edge, though by this method it first traps itself in this crystal, by 0.77 eV, which would lower the zero-phonon line by as much. In our tests in GaN, this method's emission peaks were 0.15 to 0.9 eV too low.", "By this method a hole also traps itself in the perfect crystal, by 0.35 eV, so no more than the rest of its depth binds it to the defect.", "These numbers aren't settled, and are only for information. Counted from the valence-band top, the runs put the level (+1/0) at 0.52 eV.", "F₂ and O₂ are taken as no richer than at 1000 K and 1 bar, and all else is at 0 K. With the Fermi level less than 2.71 eV below the conduction-band bottom its energy is below zero, so it would form until it had pushed the Fermi level back.", "The charge 0 is stable by only 0.22 eV, which is within this method's error, so it may not be stable at all. Only the nearest neighbours are listed, so longer bonds may be left out. In such a compound of Pb, HSE06's gap may be too wide as well as too narrow, and the levels' depths err with it. The edges' error also passes into the formation energies of charged states, and of those with a shallow or localised carrier."]}, "run_times": {"this_property": ["Our DFT code, r²SCAN single point (18 atoms, 36 k-points): 10 s on 4 vCPUs (AMD EPYC).", "Our DFT code, r²SCAN single point (18 atoms, 144 k-points): 8 s on 16 vCPUs (AMD EPYC).", "Our DFT code, HSE06 single point with band energies (18 atoms, 30 k-points, bands at 3 k-points): 94 s on 16 vCPUs (AMD EPYC).", "Our DFT code, r²SCAN single point with band energies (18 atoms, 80 k-points, bands at 4 k-points): 16 s on 4 vCPUs (AMD EPYC).", "Our DFT code, r²SCAN DFPT Γ-point phonons, permittivity and Born charges with their ground state (18 atoms, 36 k-points, further k-points of its own for the field's response): 27 s on 16 vCPUs (AMD EPYC).", "pydefect, finite-size charge corrections, 17 runs: 2 to 3 s each on 4 vCPUs (AMD EPYC), summing to 38 s.", "Its runs, timed or not, include those on the perfect crystal, and any on an element, but not those behind its hull of competing phases."]}}